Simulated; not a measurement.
{"material": "amorphous SiO₂/largely crystalline HfO₂ with an oxide layer of 75% P and 25% Al", "family": "dipole layers between amorphous silica and largely crystalline hafnia", "design": {"dopant": "P", "codopant": "Al", "share": 25}, "added_cations_1e14_per_cm2": {"Al": 1.81, "P": 5.44}, "method": "Learned potentials made this structure. NEP89 quenched the two films, and PET-MAD relaxed them, and then, with every mass set to 25 u, melted the middle of the stack at 5000 K, held it at 3200 K for 4.5 ps, cooled it to 1400 K in 9 ps and then to 100 K, and relaxed it. r²SCAN at 500 eV (PAW, Γ point, dipole correction) then relaxed it for up to 12 steps, towards 0.12 eV/Å. Atoms tagged 0 stayed where the potentials put them, and those tagged 2 moved as one body. The undoped stacks' and crystalline oxides' values were calculated beforehand in the DFT code, with the same PAW files. A threshold shift is the vacuum step of a blank, which is the same stack with a layer of HfO₂, less this stack's. In trials with P alone, no chain of bonds joined the silica to the hafnia in 3 of 16 cells. The shift of such a cell is that of two separate faces with the oxide between them, and not of a bonded gate stack.", "check_against_measurements": "This method missed its check: for six elements, differences between mean shifts were 0.32 V off, where 0.25 was allowed and predicting no change gives 0.44. That supports a large change's direction, and not its size. The other quantities are unchecked. Measured with Al alone, in other stacks: +40 mV for each 10¹⁴/cm² (Suarez-Segovia et al., IEEE Electron Device Letters), and +0.12 V for 0.56 nm of its oxide (Zheng et al., IEEE Transactions on Electron Devices, 2022). No measured shift was compared for P.", "limits": "There is no silicon channel, gate metal or fixed charge, and the layer was put at the interface by hand. The potentials have no explicit long-range electrostatics. PET-MAD's energies favour large dipoles more than r²SCAN's do, so it probably exaggerates differences between layers. The slab's free faces can set its gap. The melt's height is fixed by an assumed volume for each oxide, which the added thickness mostly repeats.", "note": "This is one small glass. Its step scatters from glass to glass by 0.6 to 1.2 V, depending on the layer, so only the mean of many is a prediction. A state's shares are as the DFT code divides it among the atoms, and another division would give other shares.", "zero_of_the_shifts": "The blank only adds HfO₂ to HfO₂, which should shift nothing, yet its vacuum step lies 0.26 ± 0.05 V from that of the stack with no layer, for an unknown cause. So the zero of these shifts is unsure by about that much, and those from the blank were mostly more negative than the measured ones.", "threshold_shift_of_all_cells_V": {"mean": -0.291, "standard_error": 0.093, "cells": 126, "mean_from_the_stack_with_no_layer": -0.027}, "r2SCAN": {"vacuum_step_hafnia_less_silica_eV": -0.135, "slab_gap_eV": 3.731, "highest_filled_state_shares": {"O": 0.95, "Si": 0.0, "Hf": 0.05, "P": 0.0, "Al": 0.0}, "lowest_empty_state_shares": {"O": 0.43, "Si": 0.0, "Hf": 0.57, "P": 0.0, "Al": 0.0}, "threshold_shift_V": -0.815, "largest_force_left_eV_per_angstrom": 3.557, "dopants": {"Al": {"effective_coordination_number": 4.59, "oxygen_bond_angstrom": 1.818, "share_of_its_oxygens_on_Si": 0.0, "share_of_its_oxygens_on_Hf": 0.3}, "P": {"effective_coordination_number": 3.91, "oxygen_bond_angstrom": 1.541, "share_of_its_oxygens_on_Si": 0.09, "share_of_its_oxygens_on_Hf": 0.5}}, "Si_O_Si_bridges": 47, "oxygens_on_one_Si": 2, "O_O_bonds": 0}, "structure_from_the_learned_potentials": {"cell_angstrom": [10.5, 10.5, 30.0], "elements": "O O O O Si O O Si O O O Si O O Si O O Si O O O O O O O O O O Si O Si O Si O O Si O Si O O O O Si O Si O O Si O O Si Si Si O O Si O O O O O Si Si O Si Si O Si Si Si O O O O O O O O O O Hf Hf Hf Hf Hf O Hf O O Hf Hf O O O O O O O O Hf O O O Hf Hf O Hf O O Hf Hf O Hf O O Hf O O O O O O Hf O O Hf Hf Hf O O Hf Hf Hf O Hf O O O O O O O O O O P O O O O O O Al O P O O O P O O O O Al O O P O P P", "tags": "01000010101100001000110010110110011101110110101010101000111111100011011021212121222121112212122222112212122111122221211112211211211122221111122111111111111111111111111111", "positions_angstrom": [[1.927, 1.31, 7.692], [8.866, 8.037, 12.262], [3.949, 4.829, 5.921], [0.362, 1.265, 5.572], [1.901, 1.433, 6.06], [4.692, 8.739, 5.437], [7.049, 6.227, 12.251], [2.369, 4.428, 6.051], [0.953, 1.481, 12.273], [0.579, 6.617, 7.495], [1.804, 6.441, 11.775], [5.827, 5.327, 11.676], [9.398, 4.539, 7.272], [5.057, 4.369, 8.122], [8.849, 8.543, 6.117], [2.846, 0.21, 5.545], [0.98, 9.351, 11.924], [0.757, 1.27, 8.809], [10.086, 7.746, 5.396], [2.122, 8.178, 5.916], [9.134, 0.11, 12.28], [9.758, 5.602, 11.926], [7.41, 8.107, 5.484], [7.438, 3.297, 8.498], [5.439, 2.54, 10.132], [5.612, 6.641, 6.731], [5.264, 8.525, 10.063], [2.662, 8.181, 10.255], [5.364, 5.053, 6.691], [1.43, 3.967, 11.724], [4.442, 1.286, 10.324], [6.166, 9.104, 7.555], [8.04, 3.655, 7.02], [3.005, 2.01, 10.61], [0.364, 5.213, 9.631], [9.016, 8.147, 9.288], [9.86, 1.13, 8.004], [0.229, 0.096, 12.624], [4.59, 0.273, 11.596], [0.586, 2.463, 9.845], [2.357, 2.89, 5.498], [8.312, 9.414, 10.061], [8.509, 6.593, 11.609], [6.804, 4.389, 6.21], [1.553, 2.473, 11.154], [1.598, 4.3, 7.507], [4.096, 8.279, 12.368], [5.981, 8.136, 6.248], [6.654, 9.4, 12.16], [1.528, 5.65, 5.296], [5.15, 9.251, 11.573], [9.491, 1.085, 6.417], [6.06, 3.706, 9.224], [8.904, 10.156, 5.965], [3.611, 9.394, 7.743], [0.962, 7.053, 5.978], [5.748, 3.997, 12.676], [0.075, 8.115, 9.732], [8.374, 6.816, 9.984], [1.19, 10.431, 9.622], [6.423, 4.853, 10.279], [8.205, 9.41, 11.699], [3.231, 7.183, 11.471], [8.875, 8.168, 7.691], [4.966, 9.235, 8.634], [0.256, 5.11, 8.01], [4.357, 5.978, 11.399], [0.712, 5.335, 11.224], [3.306, 9.262, 6.144], [1.254, 9.004, 10.354], [4.869, 0.341, 9.096], [8.444, 2.309, 6.197], [2.513, 6.625, 24.641], [1.96, 2.551, 20.432], [2.509, 1.376, 24.644], [2.848, 6.191, 15.533], [6.011, 9.065, 24.7], [0.707, 6.345, 20.009], [4.258, 1.416, 22.69], [4.331, 1.324, 19.694], [9.512, 5.254, 23.17], [4.261, 2.669, 24.274], [0.762, 7.918, 24.272], [9.494, 8.346, 17.998], [7.76, 7.918, 24.272], [2.443, 10.365, 20.984], [0.765, 0.823, 20.224], [7.419, 8.293, 16.897], [7.76, 1.418, 22.689], [0.761, 2.668, 24.273], [0.743, 4.332, 20.27], [2.512, 9.066, 24.704], [1.547, 1.047, 18.205], [0.763, 4.139, 22.884], [0.757, 1.417, 22.688], [2.512, 3.817, 24.702], [9.51, 6.622, 24.642], [7.758, 6.668, 22.687], [3.733, 1.0, 16.787], [3.82, 3.03, 21.005], [6.009, 6.625, 24.642], [9.511, 3.814, 24.695], [6.026, 5.694, 21.05], [2.514, 0.004, 23.175], [8.114, 2.977, 20.967], [6.011, 1.376, 24.644], [6.011, 5.254, 23.171], [2.942, 6.301, 18.361], [0.401, 10.468, 14.239], [7.792, 9.938, 20.277], [4.453, 5.953, 19.528], [7.761, 9.391, 22.884], [6.011, 0.005, 23.174], [9.512, 9.062, 24.695], [6.012, 3.816, 24.699], [7.691, 6.071, 20.08], [4.259, 6.666, 22.685], [4.518, 3.924, 19.312], [6.032, 2.745, 17.166], [2.739, 4.872, 21.008], [7.451, 4.019, 19.215], [4.261, 4.139, 22.884], [4.261, 7.916, 24.272], [5.992, 2.908, 21.152], [0.843, 7.61, 17.437], [7.762, 2.669, 24.273], [5.917, 2.363, 19.163], [6.759, 4.671, 17.169], [4.261, 9.389, 22.885], [5.991, 10.076, 21.127], [1.825, 7.691, 19.244], [4.234, 9.797, 20.142], [9.513, 0.004, 23.172], [0.765, 9.39, 22.885], [2.512, 5.254, 23.172], [7.761, 4.141, 22.883], [7.572, 1.411, 19.749], [3.743, 7.855, 20.204], [8.264, 8.006, 19.784], [10.006, 2.528, 20.41], [9.22, 4.887, 20.998], [9.512, 1.372, 24.645], [0.76, 6.665, 22.687], [9.503, 0.027, 21.085], [2.849, 3.748, 16.4], [2.564, 0.252, 17.425], [9.047, 6.182, 17.998], [6.685, 4.398, 15.017], [8.23, 10.124, 18.172], [0.095, 5.496, 16.065], [4.871, 5.285, 16.694], [4.222, 4.57, 14.419], [1.302, 6.758, 15.991], [6.276, 6.178, 18.559], [9.819, 4.984, 17.28], [6.358, 0.096, 16.396], [1.019, 8.123, 14.857], [0.217, 4.278, 18.291], [5.561, 3.797, 14.209], [9.906, 9.489, 16.27], [8.695, 4.105, 16.748], [3.089, 9.584, 18.286], [5.93, 9.553, 18.644], [5.292, 1.505, 16.127], [1.886, 10.088, 16.136], [0.307, 9.302, 19.221], [0.625, 9.485, 15.401], [5.348, 2.306, 14.537], [6.91, 9.605, 17.438], [3.6, 4.906, 15.915]]}, "structure_after_r2SCAN": {"cell_angstrom": [10.5, 10.5, 30.0], "elements": "O O O O Si O O Si O O O Si O O Si O O Si O O O O O O O O O O Si O Si O Si O O Si O Si O O O O Si O Si O O Si O O Si Si Si O O Si O O O O O Si Si O Si Si O Si Si Si O O O O O O O O O O Hf Hf Hf Hf Hf O Hf O O Hf Hf O O O O O O O O Hf O O O Hf Hf O Hf O O Hf Hf O Hf O O Hf O O O O O O Hf O O Hf Hf Hf O O Hf Hf Hf O Hf O O O O O O O O O O P O O O O O O Al O P O O O P O O O O Al O O P O P P", "tags": "01000010101100001000110010110110011101110110101010101000111111100011011021212121222121112212122222112212122111122221211112211211211122221111122111111111111111111111111111", "positions_angstrom": [[1.927, 1.31, 7.692], [8.854, 8.093, 12.211], [3.949, 4.829, 5.921], [0.362, 1.265, 5.572], [1.901, 1.433, 6.06], [4.692, 8.739, 5.437], [7.01, 6.326, 12.188], [2.369, 4.428, 6.051], [0.901, 1.508, 12.289], [0.579, 6.617, 7.495], [1.799, 6.455, 11.731], [5.784, 5.453, 11.587], [9.398, 4.539, 7.272], [5.057, 4.369, 8.122], [8.849, 8.543, 6.117], [2.846, 0.21, 5.545], [0.909, 9.401, 11.989], [0.757, 1.27, 8.809], [10.086, 7.746, 5.396], [2.122, 8.178, 5.916], [9.064, 0.187, 12.172], [9.737, 5.637, 11.907], [7.41, 8.107, 5.484], [7.438, 3.297, 8.498], [5.408, 2.538, 10.131], [5.612, 6.641, 6.731], [5.243, 8.53, 10.063], [2.616, 8.281, 10.277], [5.364, 5.053, 6.691], [1.411, 3.981, 11.721], [4.41, 1.284, 10.322], [6.166, 9.104, 7.555], [8.04, 3.655, 7.02], [2.978, 2.01, 10.625], [0.358, 5.218, 9.624], [8.992, 8.169, 9.285], [9.86, 1.13, 8.004], [0.121, 0.154, 12.652], [4.54, 0.267, 11.586], [0.587, 2.481, 9.828], [2.357, 2.89, 5.498], [8.241, 9.429, 10.011], [8.497, 6.638, 11.585], [6.804, 4.389, 6.21], [1.523, 2.481, 11.162], [1.598, 4.3, 7.507], [4.082, 8.269, 12.374], [5.981, 8.136, 6.248], [6.623, 9.426, 12.144], [1.528, 5.65, 5.296], [5.119, 9.255, 11.577], [9.491, 1.085, 6.417], [6.054, 3.692, 9.229], [8.904, 10.156, 5.965], [3.611, 9.394, 7.743], [0.962, 7.053, 5.978], [5.509, 4.285, 12.74], [0.041, 8.162, 9.757], [8.365, 6.825, 9.955], [1.169, 10.464, 9.658], [6.469, 4.8, 10.302], [8.16, 9.451, 11.65], [3.2, 7.234, 11.424], [8.875, 8.168, 7.691], [4.966, 9.235, 8.634], [0.256, 5.11, 8.01], [4.349, 6.092, 11.132], [0.695, 5.349, 11.22], [3.306, 9.262, 6.144], [1.193, 9.058, 10.421], [4.866, 0.345, 9.094], [8.444, 2.309, 6.197], [1.493, 7.271, 24.847], [0.953, 3.146, 20.705], [1.489, 2.022, 24.85], [1.893, 6.19, 15.612], [4.991, 9.711, 24.905], [-0.21, 6.93, 20.231], [3.238, 2.061, 22.895], [3.326, 1.904, 19.978], [8.491, 5.9, 23.375], [3.241, 3.314, 24.479], [-0.258, 8.563, 24.477], [8.485, 8.947, 18.043], [6.74, 8.564, 24.477], [1.409, 10.924, 21.206], [-0.258, 1.445, 20.448], [6.446, 9.059, 16.995], [6.74, 2.064, 22.894], [-0.259, 3.313, 24.478], [-0.261, 4.946, 20.591], [1.492, 9.711, 24.909], [0.593, 1.629, 18.463], [-0.258, 4.785, 23.089], [-0.263, 2.062, 22.893], [1.491, 4.462, 24.907], [8.49, 7.268, 24.847], [6.738, 7.313, 22.892], [2.852, 1.488, 17.219], [2.818, 3.677, 21.212], [4.989, 7.27, 24.847], [8.491, 4.459, 24.9], [4.992, 6.364, 21.189], [1.493, 0.65, 23.38], [7.092, 3.614, 21.158], [4.991, 2.021, 24.85], [4.991, 5.9, 23.376], [1.997, 7.032, 18.274], [0.067, 10.588, 14.265], [6.795, 10.549, 20.39], [3.474, 6.583, 19.608], [6.74, 10.036, 23.089], [4.991, 0.65, 23.379], [8.492, 9.708, 24.9], [4.992, 4.462, 24.904], [6.673, 6.698, 20.238], [3.239, 7.311, 22.89], [3.467, 4.537, 19.473], [5.144, 3.423, 17.394], [1.74, 5.491, 21.215], [6.476, 4.648, 19.411], [3.241, 4.784, 23.09], [3.24, 8.562, 24.477], [4.968, 3.555, 21.312], [-0.19, 8.093, 17.712], [6.741, 3.314, 24.478], [4.876, 2.948, 19.337], [6.0, 5.245, 17.339], [3.241, 10.034, 23.09], [5.021, 10.641, 21.334], [0.769, 8.374, 19.476], [3.234, 10.38, 20.435], [8.492, 0.649, 23.377], [-0.255, 10.036, 23.091], [1.491, 5.899, 23.377], [6.74, 4.786, 23.088], [6.544, 2.039, 19.958], [2.736, 8.398, 20.36], [7.279, 8.608, 19.858], [8.98, 3.128, 20.675], [8.202, 5.54, 21.207], [8.491, 2.017, 24.85], [-0.26, 7.31, 22.893], [8.492, 0.618, 21.273], [2.88, 3.707, 15.934], [1.621, 0.798, 17.735], [8.033, 6.696, 18.057], [6.128, 4.877, 15.148], [7.334, 10.817, 18.277], [-0.627, 5.921, 16.406], [4.154, 5.842, 16.628], [3.83, 5.272, 14.207], [0.725, 7.069, 16.567], [5.282, 6.771, 18.68], [8.963, 5.482, 17.519], [5.34, 0.907, 16.601], [0.58, 8.438, 15.334], [-0.725, 4.835, 18.636], [5.103, 4.271, 14.234], [9.144, 9.854, 16.209], [7.909, 4.525, 16.984], [2.081, 10.124, 18.622], [5.043, 10.282, 18.838], [4.124, 2.395, 16.302], [1.025, 10.633, 16.427], [-0.71, 9.894, 19.37], [0.014, 9.787, 15.589], [4.672, 2.858, 14.645], [5.95, 10.386, 17.557], [3.102, 5.246, 15.704]]}, "run_times": ["melt and quench of 2 cells with the learned potential PET-MAD, 64 runs (170 atoms): 2,314 to 6,516 s each on 4 vCPUs (AMD EPYC, Intel Xeon).", "r²SCAN relaxation, 128 runs (170 atoms): 113 to 1,440 s each on 16 vCPUs (AMD EPYC, Intel Xeon).", "HSE06 single point, 3 runs (170 atoms): 576 to 967 s each on 16 vCPUs (AMD EPYC, Intel Xeon)."]}